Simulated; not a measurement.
{"formula": "Zn2Sn2As3P", "space_group": "C2", "property": "point defect", "of": {"defect": "Al on Zn's site"}, "method": {"name": "r²SCAN+rVV10 supercell at one k-point, searched from several starting structures in PBEsol, corrected for its size, and set against HSE06's band edges", "program": "VASP 6.6.1, with our DFT code for the band edges and the permittivity, and pydefect 0.10.1 for the correction", "known_error": "Twenty donors' levels were 0.15 eV from measured ones on average, but the seven deeper than 0.1 eV were 0.4 off and the worst 1.4; formation energies were 0.5 eV off for Schottky and Frenkel pairs, nearly all in halides, and a like calculation of neutral oxygen vacancies was 0.8 eV off."}, "notes": ["Charges from +1 to −1 were calculated, in a supercell of 48 atoms whose images lie 10.8 Å apart. There, at one mean-value k-point, away from Γ, VASP relaxed nine defect structures with PBEsol, and then, with r²SCAN+rVV10, the best at each charge that the defect held. A relaxation stops, often at its first step in the second functional, once it is predicted to gain under 4 meV more in the first or 8 meV in the second, and that gain is counted. One that runs out of steps may have up to 50 meV left. The size correction (after Kumagai and Oba) uses a static permittivity of 14.5 to 15.1 by axis.", "Only the nearest neighbours are listed, so longer bonds may be left out."], "caution": "Some of these results are doubtful; see the notes after them.", "values": {"host_band_gap_eV": 0.97, "stable_charges": [1, 0], "transition_levels": [{"charges": "+1/0", "above_valence_band_eV": 0.96, "below_conduction_band_eV": 0.0, "kind": "shallow donor"}], "formation_energy_with_fermi_level_at_valence_band_top_eV": {"+1": -0.18, "0": 0.78}, "formation_energy_with_fermi_level_in_mid_gap_eV": 0.3, "growth_for_these_energies": {"favours_the_defect": "most", "chemical_potentials_from_elements_at_0_K_eV": {"Al": -1.32, "Zn": -0.71}, "in_equilibrium_with": ["solid ZnSnAs₂ from the Materials Project", "solid AlP from the Materials Project", "solid SnAs from the Materials Project"]}}, "structure": {"cell": {"a": 12.968, "b": 5.792, "c": 5.775, "beta": 116.44}, "sites": [["Zn", "4c", 0.1206, 0, 0.8604], ["Sn", "4c", 0.1244, 0.4877, 0.3776], ["As", "2a", 0, 0.7662, 0], ["As", "4c", 0.2499, 0.7416, 0.7769], ["P", "2b", 0, 0.2252, 0.5]], "relaxed_in": "r²SCAN+rVV10", "starting_structure": "a calculated one from the Open Quantum Materials Database"}, "ground_state": {"method": "r²SCAN+rVV10", "program": "our DFT code", "energy_above_hull_meV_per_atom": 2, "magnetic_order": "none"}, "notes_on_the_results": {"notes": ["Aligned by the mean electrostatic potential, HSE06's valence-band top lies 0.19 eV below r²SCAN+rVV10's, and its conduction-band bottom 0.21 eV above r²SCAN+rVV10's, whose gap is 0.57 eV with the supercell's settings. These values leave out spin–orbit coupling, which narrows the ground state's gap by 0.07 eV. Unless it is said below, a deep level stays put while those edges move, so its depth changes by that edge's shift.", "The level (+1/0) is shallow: no deeper state of its electron was found by a search that began in PBEsol, and a hydrogen-like model with a calculated band mass of 0.072 free-electron masses binds it by under 0.01 eV.", "At a charge of +1, it has 1 P at 2.39 Å and 3 As at 2.48 Å, where Zn had 1 P at 2.36 Å and 3 As at 2.46 Å.", "These energies put the crystal 2 meV per atom above its competing phases of other formulas, which is within the functional's error, so it is taken as level with them, which narrows the chemical potentials' range or fixes them.", "At a charge of −1 the extra electrons spread widely from each of the search's usual starting structures that settled in PBEsol, whose conduction band lies too low. So four distorted starting structures were relaxed again at a k-point where that band lies 0.07 eV higher. The lowest structure that kept those electrons localised was relaxed in r²SCAN+rVV10 at the usual k-point, and kept them there too.", "With the Fermi level at the valence-band top, the formation energy is 3.06 eV at a charge of −1. By these runs that charge is never stable, and in a larger cell the defect may not keep it.", "With the Fermi level less than 0.18 eV above the valence-band top its energy is below zero, so it would form until it had pushed the Fermi level back.", "The remaining notes are on the crystal's structure and ground state.", "At its size, the gap in r²SCAN+rVV10 is typically 20 to 40% too narrow, by our tests, and can be under half the real one."]}, "run_times": {"this_property": ["Our DFT code, r²SCAN single point, 2 runs (8 atoms): 11 s (48 k-points) and 22 s (200 k-points) on 4 vCPUs (AMD EPYC).", "Our DFT code, r²SCAN single point with band energies (8 atoms, 135 k-points, bands at 172 k-points): 15 s on 16 vCPUs (AMD EPYC).", "Our DFT code, r²SCAN single point with band energies, 2 runs (8 atoms): 12 s (5×5×5 k-mesh, bands at 4 k-points) and 19 s (135 k-points, bands at 5 k-points) on 4 vCPUs (AMD EPYC).", "Our DFT code, HSE06 single point with band energies (8 atoms, 75 k-points, bands at 3 k-points): 1.9 min on 16 vCPUs (AMD EPYC).", "Our DFT code, r²SCAN DFPT Γ-point phonons, permittivity and Born charges with their ground state (8 atoms, 200 k-points, further k-points of its own for the field's response): 3.7 min on 16 vCPUs (AMD EPYC).", "pydefect, finite-size charge corrections, 9 runs: 2 to 3 s each on 4 vCPUs, summing to 21 s.", "Its runs, timed or not, include those on the perfect crystal, and any on an element, but not those behind its hull of competing phases."]}}